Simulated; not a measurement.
{"formula": "ErAgS2", "space_group": "I4_1md", "property": "second-order optical susceptibility", "method": {"name": "r²SCAN perturbation theory to third order, for the electrons at low frequency with the ions held", "program": "Our DFT code, with our own scripts for the figures over directions", "known_error": "The error of these figures isn't known, since our tests against measurement counted no such run."}, "notes": ["The response has local fields but no excitons, and keeps r²SCAN's own gap, which is about 1.3 eV on its k-mesh, though a mesh can miss the band edges.", "The remaining notes are on the crystal's structure and ground state.", "A real form can lie above another if it is made at high pressure or temperature. DFT can also misrank two forms, as r²SCAN puts rutile above anatase, and hcp Co above bcc.", "Er is calculated as trivalent, with its 4f electrons held in the core, so their moment and levels are left out. Its PAW file is pslibrary's, regenerated with an added f projector that was set by agreement with VASP.", "r²SCAN puts Cu's and Ag's filled d levels too high, so such a compound's gap is typically 0.6 to 1.1 eV too narrow, and can close."], "caution": "Some of these results are doubtful; see the notes after them.", "structure": {"cell": {"a": 5.374, "c": 11.9}, "sites": [["Ag", "4a", 0, 0, 0], ["Er", "4a", 0, 0, 0.462], ["S", "4a", 0, 0, 0.2318], ["S", "4a", 0, 0, 0.6878]], "relaxed_in": "r²SCAN", "starting_structure": "a calculated one from the Materials Project"}, "values": {"powder_d_pm_per_V": null, "largest_d_with_pump_and_harmonic_polarised_alike_pm_per_V": null}, "ground_state": {"method": "r²SCAN", "program": "our DFT code", "energy_above_hull_meV_per_atom": 18, "magnetic_order_without_4f_moments": "none"}, "notes_on_the_results": {"notes": ["This run failed a check, so its figures are only in these notes, as calculated, and aren't given as values. The program's own bound on the numerical error of its third-order response, in r²SCAN, stayed over a quarter of the largest entry on the meshes that were tried.", "d = χ⁽²⁾/2 in pm/V, with x, y and z along a, b and c: d₃₃ = +5.42, d₃₁ = −1.71, and symmetry gives the rest.", "Kurtz and Perry's root mean square over orientations, as for a powder, is 2.41 pm/V. With the pump and its harmonic polarised alike, d reaches 5.42 pm/V, along c.", "The electrons' refractive index at low frequency is 2.664 for light polarised across c and 2.536 along it. Miller's ratio, the powder's d over the cube of the mean susceptibility of 5.87, is 0.012 pm/V.", "The k-points, the basis and the real-space grids leave an error of up to about 40% of the largest entry of χ⁽²⁾. That is the program's own bound, whose part from the k-points was 2 to 25 times the true error in our tests.", "A polar vibration, at 9 cm⁻¹, is too near zero to tell whether the crystal would distort.", "The remaining notes are on the crystal's structure and ground state.", "The crystal lies 18 meV per atom above another structure of this formula, one built by analogy in space group Pnma."]}, "run_times": {"this_property": ["Our DFT code, r²SCAN DFPT Raman tensors and χ⁽²⁾ with their ground state, 2 runs (8 atoms, 6×6×6 non-uniform k-mesh for the field's response in a reduced basis): 5.6 min (6×6×6 k-mesh) and 6.4 min (5×5×5 k-mesh) on 16 vCPUs (AMD EPYC)."]}}